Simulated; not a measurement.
{"formula": "Rb6MnTe4", "space_group": "P6_3mc", "property": "relaxed structure and formation energy", "method": {"name": "r²SCAN+rVV10", "program": "dft"}, "notes": ["A learned potential took the relaxation's first steps, and DFT finished it. No distortion of lower symmetry was looked for, except any that an order of spins or orbitals brings, so the crystal may be unstable against one.", "The values with spin–orbit coupling rest on a further run, with no atom moved and the spins started along c. All the others leave it out.", "The hull is built from a list of measured and predicted phases of these elements, in the same method. Most of those were relaxed by a learned potential and then loosely by DFT, which in a few left the potential's cell as it was.", "In our tests the cohesive energies of 22 transition metals missed by 0.4 eV per atom on average, and a compound carries its elements' errors in proportion.", "A label such as Rb1 counts that element's sites, in the structure's order.", "The formation energy is relative to bcc Rb, antiferromagnetic δ-Mn (lower in r²SCAN+rVV10 than its usual form) and trigonal Te.", "Our list of phases has no other structure of this formula, so none was compared.", "Without a U, the gap in r²SCAN+rVV10 of a compound with moments on an open d shell can be several times too narrow.", "r²SCAN+rVV10 can choose the wrong magnetic order, or give one to a crystal that really has none."], "values": {"formation_energy_eV_per_atom": -1.153, "energy_above_hull_meV_per_atom": 0, "cohesive_energy_eV_per_atom": 2.83, "band_gap_eV": 1.78, "gap_is_direct": false, "least_direct_gap_eV": 1.79, "density_g_per_cm3": 3.77, "volume_Å3_per_atom": 43.15, "magnetic_order": "antiferromagnetic", "kind_of_order_is_decided_in_this_method": true, "net_moment_μB_per_formula_unit": 0.0, "formation_energy_with_spin_orbit_eV_per_atom": -1.148, "band_gap_with_spin_orbit_eV": 1.7, "dimensions_of_bonding": 3, "is_polar": true, "nearest_neighbours_Å": {"Mn–Te": 2.79, "Rb–Te": 3.58}, "neighbours": {"Rb1": "4 Te (2 at 3.58, 1 at 3.61 and 1 at 3.64 Å) [RbTe₄, with angles of 77, 105, 107 and 139°]", "Rb2": "6 Te at 3.66 to 4.13 Å, 1 Mn at 3.86 Å and 2 Rb at 4.03 Å [RbTe₆ octahedron, uneven bonds, angles 69 to 101°]", "Mn": "4 Te at 2.79 Å [MnTe₄ tetrahedron]", "Te1": "1 Mn at 2.79 Å and 9 Rb (3 at 3.64, 3 at 3.75 and 3 at 4.13 Å)", "Te2": "1 Mn at 2.79 Å and 7 Rb at 3.58 to 3.81 Å"}, "lowest_mixture_of_other_formulas": [{"formula": "Rb2Te", "space_group": "Pnma", "share_of_atoms": 0.545, "formation_energy_eV_per_atom": -1.198, "structure_is_from": "the Materials Project"}, {"formula": "Rb2MnTe2", "space_group": "Ibam", "share_of_atoms": 0.455, "formation_energy_eV_per_atom": -1.079, "structure_is_from": "the Materials Project"}], "energy_above_that_mixture_meV_per_atom": -9}, "structure": {"cell": {"a": 11.306, "c": 8.576}, "sites": [["Rb", "6c", 0.1478, 0.8522, 0], ["Rb", "6c", 0.4762, 0.5238, 0.3104], ["Mn", "2b", "1/3", "2/3", 0.6935], ["Te", "2b", "1/3", "2/3", 0.0185], ["Te", "6c", 0.1975, 0.8025, 0.5946]], "relaxed_in": "r²SCAN+rVV10", "before_relaxation": {"source": "a guess, made by putting other elements into another crystal's structure, and relaxing or resizing it with learned potentials", "space_group": "P6_3mc", "cell": {"a": 11.406, "c": 8.788}, "sites": [["Rb", "6c", 0.1483, 0.8517, 0], ["Rb", "6c", 0.4743, 0.5257, 0.3169], ["Mn", "2b", "1/3", "2/3", 0.6999], ["Te", "2b", "1/3", "2/3", 0.0224], ["Te", "6c", 0.1973, 0.8027, 0.6028]]}}, "notes_on_the_results": {"notes": ["The relaxed crystal is itself among the listed phases, one built by analogy with a form of K₆MnTe₄.", "The spins lie 7.8 Å or more apart and hardly couple, so they would be paramagnetic at all but the lowest temperatures.", "The band gap is indirect, from K to Γ. The least direct gap lies at Γ."], "on_the_method": {"known_error": "On compounds with a large volume per atom in our tests, it missed measured formation enthalpies by 0.06 eV per atom and volumes by 1.7% on average. Its competing phases and elements may have used any of our builds. Put on one zero, their energies agreed within 0.13 meV per atom in nine of ten, but about one magnetic run in fifty ended in another state."}}, "run_times": {"relaxation_and_ground_state": ["The learned potential PET-OMat, first guess at the structure, which DFT may not use (22 atoms): 12 s on 4 vCPUs (Intel Xeon).", "r²SCAN+rVV10 single point, 4 runs (22 atoms, spin-polarised): from 39 s (12 k-points) to 57 s (12 k-points, light settings) on 4 vCPUs (Intel Xeon), summing to 3.2 min.", "r²SCAN+rVV10 single point, 3 runs (44 atoms, spin-polarised, light settings): from 35 s (6 k-points) to 38 s (8 k-points) on 16 vCPUs (Intel Xeon), summing to 1.8 min.", "r²SCAN+rVV10 relaxation, 3 runs (22 atoms, spin-polarised): from 45 s (12 k-points, 5 steps) to 79 s (80 k-points, 2 steps) on 16 vCPUs (Intel Xeon), summing to 3.1 min.", "r²SCAN+rVV10 single point with band energies, 3 runs (22 atoms, spin-polarised): from 24 s (12 k-points, bands at 9 k-points) to 1.9 min (80 k-points, bands at 33 k-points) on 16 vCPUs (Intel Xeon), summing to 3.8 min.", "r²SCAN+rVV10+SOC single point with band energies (22 atoms, 12 k-points, bands at 9 k-points): 48 s on 16 vCPUs (Intel Xeon).", "Together these used 2.8 vCPU-hours."]}}